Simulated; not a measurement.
{"formula": "OsI2Cl8", "space_group": "C2/m", "property": "magnetic ground state among collinear orders", "method": {"name": "r²SCAN+rVV10", "program": "dft", "known_error": "On oxides and halides that come out as metals without a U in our tests, it told rightly whether a magnet has a net moment or is an antiferromagnet in 25 of 44, and gave moments to 32 of 38 that have no magnetic order. Its competing phases and elements may have used any of our builds. Put on one zero, their energies agreed within 0.13 meV per atom in nine of ten, but about one magnetic run in fifty ended in another state."}, "notes": ["The moments are spins alone, and a site's is that within a sphere whose radius is about 0.4 of its atom's shortest bond. That holds only a third to three quarters of a 4d or 5d ion's spin.", "A label such as Cl3 counts that element's sites, in the structure's order.", "The values with spin–orbit coupling rest on a further run, with no atom moved and the spins started along c. All the others leave it out.", "The crystal's molecules are separate and have unpaired electrons, so the run could miss a gap that needs those to stay on their own molecules, or the molecules to distort or pair up.", "Without a U, r²SCAN+rVV10 can turn an insulating oxide or halide with moments into a metal.", "The magnetic orders were compared without spin–orbit coupling, which is strong on Os, and can change which is lowest.", "r²SCAN+rVV10 can give a metal moments that are too large, or that the real one lacks, and can choose the wrong order."], "caution": "Some of these results are doubtful; see the notes after them.", "structure": {"cell": {"a": 16.053, "b": 6.921, "c": 6.162, "beta": 109.42}, "sites": [["Os", "2a", 0, 0, 0], ["I", "4i", 0.2579, 0, 0.483], ["Cl", "4i", 0.0805, 0, 0.3957], ["Cl", "4i", 0.4127, 0, 0.5691], ["Cl", "8j", 0.0914, 0.2317, 0.9401]], "relaxed_in": "r²SCAN+rVV10", "starting_structure": "a calculated one from the Alexandria database"}, "values": {"magnetic_order": "antiferromagnetic", "kind_of_order_is_decided_in_this_method": true, "net_moment_μB_per_formula_unit": 0.0, "site_moments_μB": {"Os": [1.5, -1.5], "I": [0.04, -0.04], "Cl3": [0.15, -0.15]}, "with_spin_orbit": {"sizes_of_spin_moments_μB": {"Os": 1.44}}, "without_it_on_the_same_k_points": {"sizes_of_spin_moments_μB": {"Os": 1.5}}, "list_of_orders": [{"order": "the ground state's order (spins opposed in none of the Os–Os pairs at 6.16 Å, all at 6.91 Å and half at 8.74 Å)", "energy_meV_per_magnetic_atom": -29}, {"order": "spins opposed in all of the Os–Os pairs at 6.16 Å, all at 6.91 Å and half at 8.74 Å", "energy_meV_per_magnetic_atom": -8.4}, {"order": "spins opposed in all of the Os–Os pairs at 6.16 Å, none at 6.91 Å and none at 8.74 Å", "energy_meV_per_magnetic_atom": -7.6}, {"order": "spins opposed in all of the Os–Os pairs at 6.16 Å, none at 6.91 Å and all at 8.74 Å", "energy_meV_per_magnetic_atom": -3.3}, {"order": "parallel spins", "energy_meV_per_magnetic_atom": 0}]}, "ground_state": {"method": "r²SCAN+rVV10", "program": "dft", "energy_above_hull_meV_per_atom": 20}, "notes_on_the_results": {"notes": ["By their coarse meshes of k-points, the list's energies can be several meV off.", "The crystal's relaxation moved far from the starting structure.", "Spins are parallel out to 6.16 Å, and opposed in all of the Os–Os pairs at 6.92 Å and in half at 8.74 Å. The spins form alternating (110) layers, 6.3 Å apart. With its spins parallel, the net moment is 2.86 μB per formula unit, which counts the spin outside the spheres too.", "This is the lowest state found from 11 collinear starts. The list's distances and energies, per Os, are from rougher runs with fewer k-points, on the structure relaxed from parallel spins. With the two compared states relaxed and with the full k-points, this state lies 7.8 meV per Os below parallel spins. The list leaves out further states, from +4.6 up.", "In its magnetic order, a distortion strains the crystal by up to 0.3%, which is averaged out in the structure that is given.", "The list's differences are far larger than the final runs', so its states probably have other fillings of the orbitals, and those differences aren't couplings of the spins."]}}